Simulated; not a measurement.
{"formula": "BaAl2O4", "space_group": "P6_322", "property": "Seebeck coefficient against doping and temperature", "of": {"carriers": "holes"}, "method": {"name": "Boltzmann equation at a constant relaxation time, on HSE06's bands with spin–orbit coupling, as our own script fitted them to its levels and r²SCAN's", "program": "The DFT code and BoltzTraP2 26.3.1", "known_error": "In our only tests with gaps over 1 eV in r²SCAN, on three oxides and TiCoSb, whose gaps reach 2.2 eV, it fell short of all 14 measured coefficients, typically by a third. Our checks add no k-points between the lines that a note describes, so a value can occasionally be off by several times what they show, above all where many bands cross near an edge, as in a supercell."}, "notes": ["Each mass is that of one parabolic band with as many holes and the same conductivity or Seebeck coefficient.", "The values without an axis are for grains of all orientations side by side.", "While one sign of carrier conducts, the coefficient depends on how the relaxation time changes with energy, and not on its length. The second set of values has scattering in proportion to the density of states, which in doped crystals missed measurements by more, nearly always falling short, and sometimes had the wrong sign.", "Doping only moves the Fermi level in the static crystal's bands, which is crude at 10²¹ per cm³. Phonon drag and polarons are left out, and whether the crystal can be so doped or so heated isn't calculated.", "The remaining notes are on the crystal's structure and ground state.", "The gap in r²SCAN is typically 20 to 30% too narrow, by our tests."], "caution": "Some of these results are doubtful; see the notes after them.", "structure": {"cell": {"a": 5.203, "c": 8.894}, "sites": [["Ba", "2b", 0, 0, 0.25], ["Al", "4f", "1/3", "2/3", 0.0541], ["O", "2c", "1/3", "2/3", 0.25], ["O", "6g", 0.6463, 0, 0]], "relaxed_in": "r²SCAN", "starting_structure": "a calculated one from the Materials Project"}, "values": {"net_doping_per_cm3": [1e+18, 1e+19, 1e+20, 1e+21], "seebeck_coefficient_microvolt_per_K": {"300 K": [784, 585, 387, 191], "600 K": [828, 630, 431, 231], "900 K": [847, 648, 450, 249]}, "seebeck_coefficient_with_scattering_by_density_of_states_microvolt_per_K": {"300 K": [779, 580, 383, 200], "600 K": [851, 652, 454, 256], "900 K": [865, 667, 468, 267]}, "seebeck_coefficient_by_axis_microvolt_per_K": {"a": {"300 K": [776, 578, 380, 183], "600 K": [822, 623, 424, 224], "900 K": [843, 644, 446, 245]}, "c": {"300 K": [785, 586, 388, 192], "600 K": [829, 631, 432, 232], "900 K": [848, 649, 450, 250]}}, "conductivity_over_relaxation_time_1e18_per_ohm_m_s": {"300 K": [0.0074, 0.074, 0.73, 7.0], "600 K": [0.0061, 0.061, 0.61, 5.9], "900 K": [0.0053, 0.053, 0.53, 5.2]}, "conductivity_over_relaxation_time_by_axis_1e18_per_ohm_m_s": {"a": {"300 K": [0.0016, 0.016, 0.16, 1.5], "600 K": [0.0012, 0.012, 0.12, 1.2], "900 K": [0.0011, 0.011, 0.1, 1.0]}, "c": {"300 K": [0.019, 0.19, 1.9, 18], "600 K": [0.016, 0.16, 1.6, 15], "900 K": [0.014, 0.14, 1.4, 13]}}, "fermi_level_below_the_valence_band_top_eV": {"300 K": [-0.18, -0.12, -0.06, 0.01], "600 K": [-0.4, -0.28, -0.16, -0.04], "900 K": [-0.64, -0.46, -0.28, -0.09]}, "conductivity_mass_in_electron_masses": {"300 K": [3.8, 3.8, 3.8, 4.0], "600 K": [4.6, 4.6, 4.6, 4.8], "900 K": [5.3, 5.3, 5.3, 5.5]}, "seebeck_mass_in_electron_masses": {"300 K": [9.5, 9.4, 9.4, 8.9], "600 K": [6.7, 6.7, 6.6, 6.2], "900 K": [5.1, 5.1, 5.1, 4.8]}, "highest_power_factor_over_relaxation_time_1e10_W_per_m_K2_s": {"300 K": 25, "600 K": 32, "900 K": 32}, "doping_at_that_power_factor_per_cm3": {"300 K": 1e+21, "600 K": 1e+21, "900 K": 1e+21}, "seebeck_coefficient_at_that_power_factor_microvolt_per_K": {"300 K": 191, "600 K": 231, "900 K": 249}, "gap_of_these_bands_eV": 5.61}, "ground_state": {"method": "r²SCAN", "program": "dft", "energy_above_hull_meV_per_atom": 0, "magnetic_order": "none"}, "notes_on_the_results": {"notes": ["The bands are r²SCAN's, corrected by a fit to HSE06's own levels at 39 k-points. Near the edges the fit misses a point that is left out of it by about 1 meV, on average.", "The bands have a gap of 5.61 eV, against a gap of 4.54 eV in r²SCAN with spin–orbit coupling.", "Within 0.3 eV of their top, the valence bands have maxima at K (one valley), at a point near k = (0, 0, 0.4) (2 valleys, 0.01 eV lower), at A (one valley, 0.05 eV lower) and at Γ (one valley, 0.20 eV lower). Here k is in the reciprocal axes of the conventional cell. Valleys with a barrier of under 15 meV between them count as one. Where two bands cross, the interpolation can make the crossing look like a valley.", "The sums count the calculated bands' states within 1.2 eV of the band edges, with BoltzTraP2's limit on the Fermi function's argument (fd._FD_XMAX) set to 60. For the second set, our script finds the mean squared velocity at each energy in bins of 0.005 meV, on up to eight randomly shifted k-meshes.", "BoltzTraP2 interpolated the bands from 352 k-points that symmetry leaves distinct, and misses further points near the edges by about 1 meV. The crystal's lattice planes lie up to 8.9 Å apart, so each k-point near a band edge was put on a line of 20 across the zone, at right angles to those planes. As a check, the sums were repeated with lines of half as many, and with a Fourier series that is smoother from one line to the next, each time with other random shifts. That changes the given tables of Seebeck coefficients and conductivities by 3% or less, with a coefficient's size taken as at least 86 μV/K and at most 500.", "The highest power factor is sought among the dopings of 10¹⁷ to 10²¹ per cm³ that give the coefficient the carriers' own sign, and leave the Fermi level within 0.5 eV of the gap. At 300, 600 and 900 K it is still rising at one of those limits."]}, "run_times": {"this_property": ["r²SCAN+SOC single point with band energies, 8 runs (14 atoms, 75 k-points): from 10 s (bands at 11 k-points) to 75 s (bands at 133 k-points) on 16 vCPUs, summing to 4.3 min.", "Gaussian-process model of a hybrid's correction to the bands, 3 runs: 1 to 2 s each on 4 vCPUs (Intel Xeon), summing to 4 s.", "HSE06+SOC single point with band energies, 2 runs (14 atoms, 32 k-points, light settings): 3.9 min (bands at 13 k-points) and 5.3 min (bands at 18 k-points) on 16 vCPUs (AMD EPYC).", "BoltzTraP2, band interpolation and Boltzmann transport, 3 runs (14 atoms, 24 bands): from 29 s (352 irreducible k-points) to 35 s (277 irreducible k-points) on 4 vCPUs (AMD EPYC), summing to 95 s.", "BoltzTraP2, band interpolation and search for valleys (14 atoms, 24 bands, 92 irreducible k-points): 3 s on 4 vCPUs (AMD EPYC).", "Together these used 3.7 vCPU-hours."]}}